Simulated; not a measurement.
{"formula": "RbU(SO4)2", "space_group": "P6_3/mmc", "property": "lattice thermal conductivity", "of": {"temperature_K": 300}, "method": {"name": "the phonons' Boltzmann equation by relaxation times, with three-phonon and isotope scattering but none by spins, and wave-like tunnelling between branches, on forces from r²SCAN+U", "program": "The DFT code and phono3py 4.13, with our own scripts for the force constants", "known_error": "In our tests near 300 K, some in PBEsol, crystals that were too anharmonic for this method or had imaginary modes came out at 0.3 to 4 times the measured value."}, "notes": ["The forces are those of the ferromagnetic state that was calculated, at 0 K. Heat that the spins carry is left out, and so is their scattering of phonons. That scattering would lower the lattice's part, above all where the spins are disordered. In our test at 300 K, MnF₂, MnO and MnTe, and NiO and Fe₂O₃ with a U, came out at 0.7 to 1.4 times their measured conductivities, but Cr₂O₃ at 3.4 times.", "An element's sites are numbered in the order in which the structure lists them.", "The vibrations are calculated without spin–orbit coupling, which can shift them with such heavy atoms.", "The remaining notes are on the crystal's structure and ground state.", "A real form can lie above another if it is made at high pressure or temperature. DFT can also misrank two forms, as r²SCAN puts rutile above anatase, and hcp Co above bcc.", "The ground state's moments on uranium are the spins alone, without the orbital moments that spin–orbit coupling brings. The real moments on uranium, and their order, may be quite different, or they may vanish.", "In our tests on UO₂, CeO₂ and CeF₃, the gap in r²SCAN+U was about 1 to 3 eV too narrow (against the measured gaps in Chen and Kaltsoyannis, J. Phys. Chem. C 126, 11426, 2022; Lukens et al., Chemical Science, 2023; and Itoh et al., Journal of Luminescence, 2009).", "With spin–orbit coupling a gap in r²SCAN+U is usually too narrow, so it needn't be nearer the real one than the gap without.", "r²SCAN+U can choose the wrong magnetic order, or give one to a crystal that really has none."], "caution": "Some of these results are doubtful; see the notes after them.", "values": {"conductivity_W_per_m_K": null}, "structure": {"cell": {"a": 5.325, "c": 14.1}, "sites": [["Rb", "2c", "1/3", "2/3", 0.25], ["U", "2a", 0, 0, 0], ["S", "4f", "1/3", "2/3", 0.5967], ["O", "4f", "1/3", "2/3", 0.009], ["O", "12k", 0.1819, 0.3638, 0.6312]], "relaxed_in": "r²SCAN+U (U = 1 eV on uranium)", "starting_structure": "a measured one from the Crystallography Open Database"}, "ground_state": {"method": "r²SCAN+U", "program": "dft", "energy_above_hull_meV_per_atom": 27, "magnetic_order": "ferromagnetic", "kind_of_order_is_decided_in_this_method": false}, "notes_on_the_results": {"notes": ["The conductivity isn't settled, since the fitted force constants give imaginary phonons, among them one of 60i cm⁻¹ at Γ, moving the atoms mostly perpendicular to c, with 58% of its kinetic energy on O (40% on O1 and 18% on O2) and 35% on U, so the crystal is probably unstable at 0 K in this method.", "With the imaginary modes simply left out, phono3py gives 1.8 W/(m K) at 300 K, as a mean over directions, with principal values from 1.6 to 2.3. That is by relaxation times and tunnelling, and without four-phonon scattering. It may be far off, and counts as no value. In our test in DFT, five real crystals with modes of up to 110i cm⁻¹ came out at 0.3 to 1.9 times their measured conductivities.", "Its harmonic spectrum, by frozen waves, isn't settled, since shifts of the atoms by about 0.003 Å changed the energy or the moments by more than harmonic forces allow. So its stability isn't known, and the same may have spoilt the numbers here.", "The remaining notes are on the crystal's structure and ground state.", "Another structure of this formula, in space group P6_3/mmc too, with much the same sites, lies 6 meV per atom below the crystal.", "The magnetic order is undecided, since the lowest states are too close to rank with confidence.", "The gap depends on the order: in r²SCAN+U and on the same k-points, another state, with opposed spins and no net moment, has a gap that is 0.07 eV wider."]}, "run_times": {"this_property": ["Drawing of randomly displaced supercells: 2 s on 4 vCPUs (AMD EPYC).", "r²SCAN+U single point, 48 runs (spin-polarised): from 8.2 min (72 atoms, 3 k-points) to 68 min (96 atoms, 4 k-points) on 16 vCPUs (AMD EPYC), summing to 22 h.", "r²SCAN+U single point, 2 runs (120 atoms, 2×2×2 k-mesh, spin-polarised): 51 to 62 min each on 32 vCPUs (Intel Xeon).", "r²SCAN+U single point, with its SCF unconverged, 2 runs (120 atoms, 2×2×2 k-mesh, spin-polarised): 32 min each on 16 vCPUs (AMD EPYC).", "PBEsol+U single point, 9 runs (24 atoms, spin-polarised): from 14 s (32 k-points, light settings) to 8.0 min (50 k-points) on 4 vCPUs (AMD EPYC), summing to 20 min.", "PBEsol+U search for the lowest filling of the orbitals, 2 runs (24 atoms, 9 k-points, spin-polarised, light settings): 8 s to 2.9 min each on 4 vCPUs (AMD EPYC).", "PBEsol+U relaxation (24 atoms, 50 k-points, spin-polarised, 7 steps): 48 s on 16 vCPUs (AMD EPYC).", "PBEsol+U single point with band energies, 2 runs (24 atoms, 147 k-points, spin-polarised): 11 s (bands at 8 k-points) and 21 s (bands at 39 k-points) on 16 vCPUs (AMD EPYC).", "PBEsol+U DFPT permittivity and Born charges with their ground state (24 atoms, 50 k-points, spin-polarised): 1.7 min on 16 vCPUs (AMD EPYC).", "phono3py, harmonic phonons, after a fit of force constants to given forces (24 atoms, 243 q-points): 30 s on 16 vCPUs (AMD EPYC).", "phono3py, phonon Boltzmann transport by relaxation times with three-phonon scattering, after a fit of force constants to given forces (24 atoms, 243 q-points): 80 s on 16 vCPUs (AMD EPYC).", "Together these used 431 vCPU-hours."]}}